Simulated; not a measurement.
{"formula": "CsRbCa2Sb2", "space_group": "P4mm", "property": "refractive index and optical absorption", "method": {"name": "r²SCAN+rVV10 by independent particles, moved to HSE06's gap, without excitons, local fields, phonons or spin–orbit coupling", "program": "dft", "known_error": "In our tests on 54 crystals with direct gaps over 1.2 eV, it missed the refractive index measured below the gap by 3% on average, while Abbe numbers were about a quarter too high, and absorption near the edge was often only half the measured."}, "notes": ["If p, d or f levels of Sb form a band edge, spin–orbit coupling mixes them, which can brighten a weak or forbidden transition, though not one that parity forbids, and can shrink the spread between polarisations.", "The onsets share the error of HSE06's gap. In our tests on 150 semiconductors to which it gave 1 to 4 eV, HSE06 missed the measured gap by 0.3 eV on average, and was up to about 1 eV too narrow in ionic ones.", "The remaining notes are on the crystal's structure and ground state.", "The gap in r²SCAN+rVV10 is typically 20 to 30% too narrow, by our tests."], "caution": "Some of these results are doubtful; see the notes after them.", "structure": {"cell": {"a": 5.386, "c": 8.591}, "sites": [["Cs", "1a", 0, 0, 0], ["Rb", "1b", 0.5, 0.5, 0.2697], ["Ca", "2c", 0.5, 0, 0.6333], ["Sb", "1a", 0, 0, 0.4424], ["Sb", "1b", 0.5, 0.5, 0.8256]], "relaxed_in": "r²SCAN+rVV10", "starting_structure": "a calculated one from the Open Quantum Materials Database"}, "values": {"refractive_index_at_long_wavelengths": 2.43, "electronic_permittivity": 5.89, "refractive_index_at_589_nm": 2.82, "refractive_index_at_589_nm_by_polarisation": {"across c": 2.81, "along c": 2.83}, "birefringence_at_long_wavelengths": 0.002, "birefringence_at_589_nm": 0.028, "abbe_number": null, "onset_of_direct_absorption_at_1_per_μm_eV": 2.51, "onset_above_band_gap_eV": 0.27, "onset_of_direct_absorption_at_10_per_μm_eV": 2.72, "direct_absorption_at_589_nm_per_μm": 0, "efficiency_of_an_ideal_solar_cell_0.5_μm_thick_by_direct_absorption_percent": 11.3}, "ground_state": {"method": "r²SCAN+rVV10", "program": "dft", "energy_above_hull_meV_per_atom": 4, "magnetic_order": "none"}, "notes_on_the_results": {"notes": ["Every transition is moved up by 0.32 eV, which makes the least direct gap 2.34 eV, as in HSE06. The band gap in HSE06 is 2.24 eV, and without phonons nothing is absorbed between the two.", "The transition across r²SCAN+rVV10's least direct gap, at M, is forbidden or nearly so: its Kane energy 2|p|²/m is under 0.01 eV. The first transition at that point whose mean Kane energy is 1 eV or more lies 0.17 eV higher.", "Some polarisation reaches 1 per μm at 2.47 eV, and at 2.55 eV all of them do, a spread of 0.08 eV. By axis, it is first reached at 2.55 eV across c and 2.47 eV along c.", "Up to 9 eV, the mean ε₂, smoothed by 0.1 eV, has peaks of 11 at 3.4 eV, 10 at 4.2 eV, 2.8 at 6.6 eV and 2.4 at 8.1 eV.", "The mean index rises by 0.6112 from 656 to 486 nm, for an Abbe number of 3.0, which doesn't count, since the crystal absorbs at or near those wavelengths.", "Sunlight (AM1.5G) offers 10.0 mA/cm² above the band gap of 2.24 eV, of which a film 500 nm thick on a mirror, with no reflection at its front, absorbs 6.4 by direct transitions. With only the radiative loss of a perfect absorber with that gap, a film's efficiency would be 11.3%.", "Spin–orbit coupling, which is left out, narrows the least direct gap by 0.10 eV, and may move the onsets by as much."]}, "run_times": {"this_property": ["HSE06 single point with band energies (6 atoms, 75 k-points, bands at 6 k-points): 30 s on 16 vCPUs (Intel Xeon).", "r²SCAN+rVV10 single point with independent-particle optics (6 atoms, 64 k-points, 86 bands, k·p interpolation between the k-points): 72 s on 4 vCPUs (Intel Xeon).", "r²SCAN+rVV10 single point with independent-particle optics (6 atoms, 64 k-points, 1 k-point for the optics, 24 empty bands): 26 s on 4 vCPUs (Intel Xeon).", "Together these used 15 vCPU-minutes."]}}